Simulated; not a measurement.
{"formula": "RuAl2", "space_group": "I4/mmm", "property": "lattice thermal conductivity", "of": {"temperature_K": 600}, "method": {"name": "the phonons' Boltzmann equation with three-phonon, four-phonon and isotope scattering but none by electrons, and wave-like tunnelling between branches, on forces from r²SCAN", "program": "The DFT code, phono3py 4.13 and FourPhonon 1.3, with our own scripts for the force constants", "known_error": "In our test of r²SCAN near 300 K on 44 crystals that are bonded in three dimensions, it lay typically 13% above single crystals' measured values and 50% above polycrystals', and one in ten was off by a factor of 2. None of those was a metal or a magnet, or held hydrogen."}, "notes": ["The conductivity is a mean over directions, for the perfect lattice as it is at 0 K, whether or not that survives to this temperature.", "The force constants were fitted to the forces in 88 randomly displaced supercells, without the long-range forces of Born charges, which need a gap.", "In r²SCAN the crystal has no gap, or one of under 0.1 eV. Heat that electrons carry, which is most of a good metal's, is left out, and so is their scattering of phonons. In our test, InAs, InSb and black phosphorus, whose calculated gaps are under 0.1 eV, came within 13% of their measured conductivities. Cu, TiC and θ-TaN came within 15% of the lattice's part in published calculations that have that scattering, but W was 4 times as high. Al was about 2 to 3.5 times as high as published even without it. TiN, HfN, TaC and NbC, which were checked for their high values, were 4 to 9 times as high as published lattice parts.", "The strongest bonds set the cubic forces' share, which says little of a loosely held atom.", "The carriers' medians are weighted by the heat that each mode carries, and that of the free path needn't be the product of the other two. These medians follow whichever modes still carry the heat, so more scattering can raise them.", "Branches are counted from the lowest at each wavevector.", "The phonons' mesh has 6,174 wavevectors, and a listed mode's share of the heat is that of all its equivalent wavevectors together. The modes nearest Γ also stand for the longer waves that the mesh misses, so their shares, and those of the lowest frequencies, depend on the mesh.", "Tunnelling between branches is in the conductivity, and is left out of the shares of the heat and of the medians.", "The grains' walls are taken to scatter every phonon. The values by axis within one grain have the bulk crystal's tunnelling.", "The heat capacity and the diffusivity too are the vibrations' alone.", "The supercells' electrons are smeared by 0.2 eV, which weakens any anomaly that comes from the Fermi surface.", "Wavevectors q are in the reciprocal axes of the conventional cell.", "The remaining notes are on the crystal's structure and ground state.", "A real form can lie above another if it is made at high pressure or temperature. DFT can also misrank two forms, as r²SCAN puts rutile above anatase, and hcp Co above bcc."], "caution": "The crystal's structure or ground state is in some doubt; see the notes after the results.", "structure": {"cell": {"a": 3.122, "c": 8.445}, "sites": [["Ru", "2a", 0, 0, 0], ["Al", "4e", 0, 0, 0.3409]], "relaxed_in": "r²SCAN", "starting_structure": "a calculated one from the Materials Project"}, "values": {"conductivity_W_per_m_K": 11, "conductivity_by_axis_W_per_m_K": {"a": 11, "b": 11, "c": 11}, "isotopically_pure_conductivity_W_per_m_K": 11, "conductivity_in_100_nm_grains_W_per_m_K": 8.7, "conductivity_by_axis_within_one_100_nm_grain_W_per_m_K": {"a": 8.6, "b": 8.6, "c": 8.8}, "frequency_below_which_heat_is_carried_in_100_nm_grains_cm-1": {"50%": 156, "90%": 323}, "percent_of_heat_by_the_lowest_three_branches_in_100_nm_grains": 72, "lattice_thermal_diffusivity_mm2_per_s": 3.8, "isochoric_heat_capacity_MJ_per_m3_K": 2.9, "heat_carriers": {"median_free_path_nm": 12, "median_speed_km_per_s": 3.6, "median_lifetime_ps": 3.3, "percent_of_heat_capacity_that_carries_half_the_heat": 4.1}, "frequency_below_which_heat_is_carried_cm-1": {"50%": 137, "90%": 306}, "percent_of_heat_by_frequency_cm-1": {"0 to 50": 15, "50 to 100": 19, "100 to 150": 22, "150 to 200": 16, "200 to 250": 9, "250 to 300": 7, "300 to 350": 5, "350 to 400": 4, "over 400": 2}, "percent_of_heat_by_branch": {"1": 26, "2": 25, "3": 27, "4": 5, "5": 4, "6": 5, "7 to 9": 9}, "modes_that_carry_the_most_heat": [{"branch": 3, "at": "q = (1/21, 0, 0)", "equivalent_wavevectors": 4, "frequency_cm-1": 36, "speed_km_per_s": 7.1, "lifetime_ps": 71, "percent_of_heat": 3.7}, {"branch": 3, "at": "q = (0, 0, 1/7)", "equivalent_wavevectors": 2, "frequency_cm-1": 38, "speed_km_per_s": 6.5, "lifetime_ps": 79, "percent_of_heat": 2.0}, {"branch": 1, "at": "q = (1/21, 0, 1/7)", "equivalent_wavevectors": 8, "frequency_cm-1": 29, "speed_km_per_s": 3.8, "lifetime_ps": 68, "percent_of_heat": 1.9}, {"branch": 3, "at": "q = (1/21, 0, 1/7)", "equivalent_wavevectors": 8, "frequency_cm-1": 59, "speed_km_per_s": 7.5, "lifetime_ps": 13, "percent_of_heat": 1.4}, {"branch": 2, "at": "q = (1/21, 0, 0)", "equivalent_wavevectors": 4, "frequency_cm-1": 27, "speed_km_per_s": 5.3, "lifetime_ps": 40, "percent_of_heat": 1.2}, {"branch": 1, "at": "q = (1/21, 0, 0)", "equivalent_wavevectors": 4, "frequency_cm-1": 24, "speed_km_per_s": 4.8, "lifetime_ps": 39, "percent_of_heat": 0.9}, {"branch": 3, "at": "q = (1/21, 1/21, 0)", "equivalent_wavevectors": 4, "frequency_cm-1": 54, "speed_km_per_s": 7.4, "lifetime_ps": 18, "percent_of_heat": 0.9}, {"branch": 2, "at": "q = (1/21, 0, 1/7)", "equivalent_wavevectors": 8, "frequency_cm-1": 39, "speed_km_per_s": 5.0, "lifetime_ps": 17, "percent_of_heat": 0.8}], "heat_capacity_weighted_anharmonic_linewidth_percent_of_frequency": 1.5, "cubic_forces_at_classical_thermal_displacements_percent_of_harmonic": 16, "four_phonon_percent_of_heat_carrying_phonons_scattering": 9, "tunnelling_percent_of_conductivity": 1}, "ground_state": {"method": "r²SCAN", "program": "dft", "energy_above_hull_meV_per_atom": 20, "magnetic_order": "none"}, "notes_on_the_results": {"notes": ["The conductivity would be 10% higher without four-phonon scattering, and unchanged in the relaxation-time approximation.", "Our own correction for the longest sound waves, which phono3py's mesh samples poorly, gives 7% of the conductivity.", "By the fitted force constants, the lowest optical mode at Γ is 257 cm⁻¹, moving the atoms mostly along c, with 65% of its kinetic energy on Al and 35% on Ru; and the lowest mode of the waves that double the cell, at q = (1/2, 0, 1/2), is 142 cm⁻¹, moving the atoms mostly along c, with 83% of its kinetic energy on Ru and 17% on Al.", "A separate calculation of its harmonic spectrum, by frozen waves, found no imaginary mode at its own wavevectors.", "The remaining notes are on the crystal's structure and ground state.", "The crystal lies 20 meV per atom above another structure of this formula, one from the Materials Project in space group Fddd.", "The ground state's bands, in r²SCAN, touch or overlap only slightly, and that functional can close a real gap."]}, "run_times": {"this_property": ["Drawing of randomly displaced supercells: 1 s on 4 vCPUs (AMD EPYC).", "r²SCAN single point, 92 runs: from 4 s (18 atoms, 72 k-points) to 24 s (30 atoms, 120 k-points) on 16 vCPUs (AMD EPYC), summing to 15 min.", "phono3py and FourPhonon, phonon Boltzmann transport with three-phonon scattering and randomly sampled four-phonon processes, after a fit of force constants to given forces (3 atoms, 6,174 three-phonon q-points): 5.1 min on 16 vCPUs (Intel Xeon).", "Together these used 5.3 vCPU-hours."]}}